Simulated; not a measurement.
{"material": "Pm-3m YbIn(100) on Fm-3m LaS(100)", "family": "joints between two conductors", "design": {"substrate": "LaS", "film": "YbIn", "fit": 1}, "method": "One abrupt interface between two stoichiometric slabs in vacuum, at 0 K, with the film strained to the substrate. Indices are on the axes of each space group's standard setting. Each crystal was relaxed beforehand in r²SCAN+rVV10 in VASP. The learned potential PET-MAD ranked its faces and endings, and with D3 chose the arrangement, and but for magnetic metals and some other magnets set the film's thinning and inner displacements and each slab's far face, which DFT holds as they are. r²SCAN+rVV10 in our DFT code (PAW, 480 eV, dipole correction) relaxed up to 6 Å on each side of the interface, and the same atoms of each slab alone, for up to three pairs of endings. The values are those of the pair with the highest work of separation less the cost of its two cuts, which is the potential's less what the bare slabs gain in DFT.", "check_against_measurements": {"summary": "The works were compared with published values for 30 pairs. The 6 pairs of solid elements, whose values rest on estimated surface energies, were 0.27 J/m² off (root mean square), but the 24 of a metal on a carbide, nitride or boride, mostly measured as liquid drops and then raised by 28% (the median by which the solid metals' calculated surface energies exceed their liquids' measured surface tensions), were 1.3 J/m² too high on average, and their differences hardly beat predicting none (1.15 against 1.26 J/m²). The work functions of 41 faces, nearly all of elements, were 0.31 eV off, and 0.11 eV too low on average. Works between other compounds, and the distance, are unchecked. About a fifth of the library was added after this comparison: most of its magnets, ordered alloys and semimetals, every crystal of over 24 atoms, and those with Pr, Nd or a noble gas.", "properties": {"work of separation": {"bar": "missed, with an error in a change of 1.18 J/m², against a bar of 0.45 and 1.44 for predicting no change", "least_change_taken_as_resolved": "1.45 J/m²"}, "contact potential": {"bar": "missed, with an error in a change of 0.41 eV, against a bar of 0.30 and 0.82 for predicting no change", "least_change_taken_as_resolved": "0.45 eV"}}}, "warnings": ["Nothing tests how far the two crystals would react in time, or whether this interface could be grown. Other faces, endings or oxygen contents can give very different values."], "substrate": {"formula": "LaS", "space_group": "Fm-3m", "lattice_lengths_A": [5.866, 5.866, 5.866], "face": "(100)", "cells_in_the_ending": 1, "outer_planes_before_relaxing": "LaS, LaS at 2.9 Å", "on_the_relaxed_bare_face": "each element's outermost atom lies at a depth of 0.0 Å for S and 0.3 Å for La", "bare_work_function_eV": 2.07}, "film": {"formula": "YbIn", "space_group": "Pm-3m", "lattice_lengths_A": [3.741, 3.741, 3.741], "face": "(100)", "cells_in_the_ending": 1, "outer_planes_before_relaxing": "In, Yb at 1.9 Å", "on_the_relaxed_bare_face": "each element's outermost atom lies at a depth of 0.0 Å for In and 1.8 Å for Yb", "note": "The lattice lengths are the unstrained crystal's, and the bare levels the strained film's.", "bare_work_function_eV": 4.07}, "fit": "5 cells of YbIn(100) on 4 of LaS(100), with [02-1] along [011], in 68.8 Å² and 72 atoms; the film is strained by −0.8% and −0.8% in the plane and +1.3% along its normal", "values": {"work_of_separation_J_per_m2": 1.18, "shortest_distance_across_A": 2.84, "contact_potential_eV": 2.0}, "standard_errors": {}, "definitions": {"work_of_separation_J_per_m2": "The energy to part the interface into two relaxed slabs, with the film still strained.", "shortest_distance_across_A": "The shortest distance between an atom of the substrate and one of the film.", "contact_potential_eV": "The film's work function less the substrate's, on the bare faces that join."}, "search": ["the learned potential PET-MAD, with D3's dispersion, relaxed 32 placings of 2 pairs of endings, and has a work of separation of 1.14 J/m² for this one", "LaS ends, before relaxing and in one cell of its face, in LaS, LaS at 2.9 Å", "YbIn ends, before relaxing and in one cell of its face, in In, Yb at 1.9 Å", "the potential has no spin, and was given Ca in place of Yb"], "other_endings": ["in the same DFT with YbIn ending in Yb, In at 1.9 Å, which ranks 0.18 J/m² behind: contact potential +0.89 eV and work of separation 1.03 J/m², with a bare work function of 2.96 eV for YbIn and Yb–S nearest across (its joined cell's furthest atom, of Yb, moved 0.68 Å)"], "bonding": "shortest distance across 2.84 Å (In–S, the film's atom first); contacts within 1.17 times their covalent radii and 0.7 Å of both atoms' shortest: In–S 1.5 per nm² at 2.84 Å, In–La 10.2 per nm² at 3.20–3.89 Å", "structure": {"cell_A": [[8.295, 0.0, 0.0], [0.0, 8.295, 0.0], [0.0, 0.0, 40.32]], "symbols": "La S La S La S La S La S La S La S La S La S La S La S La S La S La S La S La S Yb In Yb In Yb In Yb In Yb In Yb In Yb In Yb In Yb In Yb In Yb In Yb In Yb In Yb In Yb In Yb In Yb In Yb In Yb In Yb In", "substrate_atoms": 32, "positions_from_the_learned_potential_A": [[2.07, 2.08, 7.68], [8.29, 0.01, 7.43], [8.3, 0.0, 10.48], [2.07, 2.08, 10.48], [2.08, 2.08, 13.38], [0.01, 0.0, 13.51], [0.08, 8.19, 16.58], [2.08, 2.07, 16.28], [2.07, 6.23, 7.68], [8.29, 4.15, 7.43], [8.3, 4.15, 10.48], [2.07, 6.23, 10.48], [2.08, 6.22, 13.36], [0.0, 4.15, 13.51], [8.21, 4.08, 16.58], [2.09, 6.22, 16.19], [6.22, 2.08, 7.68], [4.15, 0.01, 7.43], [4.15, 0.0, 10.48], [6.22, 2.08, 10.48], [6.23, 2.08, 13.36], [4.15, 0.01, 13.51], [4.25, 0.07, 16.58], [6.23, 2.07, 16.19], [6.22, 6.23, 7.68], [4.15, 4.15, 7.43], [4.15, 4.15, 10.48], [6.22, 6.23, 10.48], [6.23, 6.22, 13.37], [4.15, 4.15, 13.51], [4.09, 4.24, 16.6], [6.23, 6.22, 16.24], [7.92, 2.91, 32.89], [7.09, 0.42, 31.0], [7.92, 2.91, 28.96], [7.09, 0.42, 26.99], [7.92, 2.91, 25.1], [7.0, 0.32, 23.04], [8.04, 2.95, 21.25], [6.98, 0.72, 19.34], [1.29, 7.88, 32.89], [0.46, 5.4, 31.0], [1.28, 7.88, 28.96], [0.46, 5.4, 26.99], [1.28, 7.89, 25.1], [0.36, 5.47, 23.06], [1.25, 7.99, 21.26], [0.75, 5.54, 19.31], [4.6, 1.25, 32.89], [3.77, 7.06, 31.0], [4.6, 1.25, 28.96], [3.77, 7.06, 26.99], [4.6, 1.25, 25.1], [3.87, 6.98, 23.05], [4.48, 1.21, 21.23], [3.46, 6.92, 19.33], [6.26, 6.23, 32.89], [5.43, 3.74, 31.0], [6.26, 6.22, 28.96], [5.43, 3.74, 26.99], [6.26, 6.23, 25.1], [5.51, 3.82, 23.06], [6.26, 6.21, 20.77], [5.58, 3.42, 19.32], [2.94, 4.57, 32.89], [2.11, 2.08, 31.0], [2.94, 4.56, 28.96], [2.11, 2.08, 26.99], [2.94, 4.57, 25.1], [2.12, 2.08, 23.24], [2.98, 4.45, 21.24], [2.1, 2.04, 19.1]], "relaxed_positions_A": [[2.07, 2.08, 7.68], [8.29, 0.01, 7.43], [8.3, 0.0, 10.48], [2.07, 2.08, 10.48], [2.08, 2.08, 13.34], [0.0, 0.01, 13.53], [0.05, 8.2, 16.6], [2.08, 2.08, 16.26], [2.07, 6.23, 7.68], [8.29, 4.15, 7.43], [8.3, 4.15, 10.48], [2.07, 6.23, 10.48], [2.07, 6.22, 13.34], [0.0, 4.15, 13.53], [8.2, 4.1, 16.62], [2.08, 6.23, 16.19], [6.22, 2.08, 7.68], [4.15, 0.01, 7.43], [4.15, 0.0, 10.48], [6.22, 2.08, 10.48], [6.22, 2.08, 13.34], [4.15, 0.0, 13.53], [4.25, 0.05, 16.61], [6.22, 2.08, 16.19], [6.22, 6.23, 7.68], [4.15, 4.15, 7.43], [4.15, 4.15, 10.48], [6.22, 6.23, 10.48], [6.22, 6.22, 13.35], [4.15, 4.15, 13.54], [4.1, 4.25, 16.63], [6.23, 6.22, 16.23], [7.92, 2.9, 32.59], [7.09, 0.42, 30.71], [7.92, 2.9, 28.67], [7.09, 0.42, 26.7], [7.92, 2.9, 24.8], [7.02, 0.4, 22.86], [8.07, 2.98, 21.12], [6.95, 0.72, 19.36], [1.28, 7.88, 32.59], [0.45, 5.39, 30.71], [1.28, 7.88, 28.67], [0.45, 5.39, 26.7], [1.28, 7.88, 24.8], [0.44, 5.46, 22.86], [1.21, 8.02, 21.13], [0.76, 5.53, 19.34], [4.6, 1.24, 32.59], [3.77, 7.05, 30.71], [4.6, 1.24, 28.67], [3.77, 7.05, 26.7], [4.6, 1.25, 24.8], [3.79, 6.98, 22.86], [4.45, 1.17, 21.12], [3.47, 6.91, 19.35], [6.26, 6.22, 32.59], [5.43, 3.73, 30.71], [6.26, 6.22, 28.67], [5.43, 3.73, 26.7], [6.26, 6.22, 24.8], [5.5, 3.75, 22.86], [6.26, 6.22, 20.73], [5.57, 3.43, 19.34], [2.94, 4.56, 32.59], [2.11, 2.08, 30.71], [2.94, 4.56, 28.67], [2.11, 2.07, 26.7], [2.94, 4.56, 24.8], [2.11, 2.08, 23.03], [3.01, 4.41, 21.11], [2.1, 2.06, 19.09]], "largest_force_eV_per_A": 0.04}, "run_times": ["structure search with the learned potential PET-MAD and D3 (72 atoms): 87 s on 16 vCPUs (AMD EPYC).", "r²SCAN+rVV10 relaxation of a slab in our DFT code, 4 runs (40 to 72 atoms): 259 to 925 s each on 16 vCPUs (AMD EPYC).", "r²SCAN+rVV10 single point of a slab in our DFT code, 4 runs (40 to 72 atoms): 279 to 742 s each on 16 vCPUs (AMD EPYC, Intel Xeon).", "r²SCAN+rVV10 relaxation of a slab in our DFT code (32 atoms): 29 s on 16 vCPUs (AMD EPYC).", "r²SCAN+rVV10 single point of a slab in our DFT code (32 atoms): 28 s on 16 vCPUs (AMD EPYC)."]}